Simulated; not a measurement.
{"formula": "Nb2Ni2Zn", "space_group": "P4/mbm", "property": "Bader charges", "method": {"name": "r²SCAN, with Bader's analysis of the density", "program": "our DFT code", "known_error": "In our tests on over 100 crystals, our DFT code's and VASP's mean charges of an element differed by 0.01 e in the median, and by about 0.3 e at most, in perchlorates, where our DFT code's match a calculation with all the electrons."}, "notes": ["A Bader charge is not an oxidation state: in a salt it's usually smaller, and in an alloy it also counts how the atoms share the space.", "Our own script averages the atoms' charges, and gives any maximum of the density on a bond between two like atoms of a non-metal or metalloid to those atoms.", "Electrons between the atoms, as in an electride, count as an atom's unless the density has a maximum there."], "values": {"mean_charges_e": {"Nb": 1.14, "Ni": -1.04, "Zn": -0.2}, "mean_basin_volumes_Å3": {"Nb": 14.2, "Ni": 14.3, "Zn": 14.8}}, "structure": {"cell": {"a": 6.732, "c": 3.17}, "sites": [["Nb", "4g", 0.1765, 0.6765, 0], ["Ni", "4h", 0.3747, 0.8747, 0.5], ["Zn", "2b", 0, 0, 0.5]], "relaxed_in": "r²SCAN", "starting_structure": "a calculated one from the Alexandria database"}, "ground_state": {"method": "r²SCAN", "program": "our DFT code", "energy_above_hull_meV_per_atom": 75, "magnetic_order": "none"}, "run_times": {"this_property": ["Our DFT code, r²SCAN single point with Bader charges (10 atoms, 648 k-points): 31 s on 4 vCPUs (AMD EPYC)."]}}